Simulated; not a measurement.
{"material": "amorphous Nb₄₃Ti₄₀La₁₇ oxide", "family": "optical oxide films and glasses", "design": {"base": "Nb", "second": "La", "second_percent": 17, "third": "Ti", "third_percent": 40, "fourth": null, "fourth_percent": 0}, "nominal_atomic_percent": {"La": 5.43, "Nb": 13.74, "O": 68.05, "Ti": 12.78}, "method": "One cell of this glass, which learned potentials quenched from the melt and DFT then relaxed. One cell's values scatter about the glass's. Springs kept the hot anions from pairing. So fast a quench leaves more disorder than a real glass has, and the composition may really crystallise or unmix. VASP then calculated the cells in r²SCAN+rVV10 at one k-point, without spin. A cell counts as relaxed if no force is over 0.15 eV/Å. A learned potential proposes how the ions follow a strain or a field, and directions in which it slides are pinned. That can leave one cell's modulus a fifth too high. The moduli are Voigt's averages, an upper bound. Neighbours are counted within 1.32 times the cation's usual distance to its three nearest anions, and their means are over the cations. The mean bond length averages each kind of bond's median. The formation energy is from the elements' crystals and molecules, whose runs had their own cutoff and k-meshes, with no correction. The electrons' responses are plain r²SCAN's. The spectrum is of independent electrons on a finer mesh, with the empty bands raised by HSE06's shift. Tauc's line is fitted where α is 30,000 to 200,000 per cm, and no gap is given where it ends well below the cells' lowest transitions. The index is at 633 nm, from ε∞ in a finite field, with that spectrum's dispersion.", "check_against_measurements": {"summary": "Against measurements on dense films and bulk glasses of oxides and oxynitrides, this method's mean error, and its root-mean-square error in a change, were: density 1% low and 5% (45 cases); Young's modulus 18% low and 21% (29 cases); index 1% high and 3% (34 cases); dielectric constant κ 3% low and 37% (76 cases); Tauc gap 13% low and 23% (31 cases, and 1 with no value). Over amorphous materials of all sorts, they were 1% high and 2% for 50 bond lengths, and 1% high and 13% for 53 coordination numbers. No formation energy or thermal conductivity was compared.", "properties": {"density": {"bar": "met", "least_change_taken_as_resolved": "12%"}, "Young's modulus": {"bar": "missed, with an error in a change of 21% (23% among films), against a bar of 11% and 64% for predicting no change", "least_change_taken_as_resolved": "26%"}, "refractive index": {"bar": "missed, with an error in a change of 4.1% among films, against a bar of 3.5% and 19% for predicting no change", "least_change_taken_as_resolved": "7%"}, "dielectric constant κ": {"bar": "missed, with an error in a change of 37% (45% among films), against a bar of 15% and 90% for predicting no change", "least_change_taken_as_resolved": "57%"}, "Tauc gap": {"bar": "missed, with an error in a change of 23%, against a bar of 9% and 39% for predicting no change", "least_change_taken_as_resolved": "26%"}, "mean bond length": {"bar": "missed, with an error in a change of 2.7% among films, against a bar of 2% and 22% for predicting no change", "least_change_taken_as_resolved": "4%"}, "mean coordination number": {"bar": "missed, with an error in a change of 13% (15% among films), against a bar of 10% and 69% for predicting no change", "least_change_taken_as_resolved": "17%"}}}, "atoms_in_the_cell": {"La": 6, "Nb": 14, "O": 70, "Ti": 13}, "density_g_per_cm3": 4.717, "youngs_modulus_gpa": 84.204, "mean_coordination": 5.97, "mean_bond_length_angstrom": 2.096, "formation_energy_ev_per_atom": -3.209, "static_dielectric_constant": 28.726, "refractive_index": 2.226, "tauc_gap_ev": 4.308, "bulk_modulus_gpa": 85.873, "shear_modulus_gpa": 31.5, "electronic_dielectric_constant": 4.713, "hse06_gap_between_levels_at_gamma_ev": 4.107, "failures": [], "structure_from_the_learned_potential": {"cubic_cell_side_angstrom": 11.122, "positions_angstrom": {"La": [[5.868, 3.222, 4.243], [5.162, 0.106, 9.572], [4.127, 5.641, 2.121], [8.702, 9.489, 6.73], [10.26, 9.03, 2.732], [10.361, 1.889, 1.023]], "Nb": [[6.863, 3.599, 0.327], [3.461, 1.601, 6.54], [5.276, 8.912, 1.477], [2.606, 9.291, 3.641], [9.398, 4.82, 2.686], [5.812, 6.292, 5.998], [2.092, 10.205, 0.717], [2.517, 2.467, 0.132], [8.423, 9.783, 10.302], [2.773, 4.624, 6.717], [10.984, 6.101, 8.258], [2.703, 7.419, 10.177], [0.701, 9.838, 8.446], [6.268, 7.524, 9.284]], "O": [[6.539, 10.079, 5.908], [4.879, 2.413, 8.236], [10.518, 5.44, 4.46], [6.001, 4.482, 10.064], [4.506, 6.961, 9.893], [2.994, 5.847, 5.301], [1.806, 5.445, 2.987], [5.884, 7.262, 1.55], [10.82, 1.967, 4.222], [2.5, 6.641, 0.6], [8.645, 2.964, 10.993], [3.524, 3.524, 3.175], [3.995, 0.023, 7.483], [1.019, 2.891, 10.171], [3.948, 3.392, 5.821], [9.892, 6.638, 1.963], [2.075, 0.922, 5.617], [3.782, 9.763, 5.042], [10.785, 7.825, 7.879], [0.841, 10.375, 3.93], [8.077, 5.425, 3.991], [1.38, 7.868, 4.301], [10.99, 3.955, 2.238], [1.671, 2.244, 1.77], [9.957, 1.621, 9.194], [6.43, 1.876, 10.731], [9.405, 0.226, 2.528], [2.435, 8.871, 7.795], [5.19, 9.07, 8.479], [8.924, 3.164, 5.647], [3.804, 9.183, 0.099], [7.382, 6.874, 10.63], [7.301, 7.321, 5.726], [5.945, 3.819, 1.909], [7.057, 1.05, 4.086], [9.578, 8.13, 4.822], [1.237, 0.448, 8.651], [11.076, 1.694, 6.694], [1.402, 3.759, 5.006], [0.955, 5.591, 6.66], [5.953, 9.905, 2.91], [9.235, 8.588, 0.394], [2.147, 2.949, 7.581], [5.417, 5.596, 4.339], [9.437, 0.028, 5.183], [10.435, 3.859, 7.755], [0.677, 0.152, 0.384], [3.089, 10.663, 2.338], [6.606, 4.346, 6.493], [1.48, 9.017, 10.185], [4.763, 1.195, 5.14], [3.337, 0.797, 10.927], [7.477, 0.114, 8.856], [8.654, 2.944, 2.832], [4.594, 7.616, 6.35], [6.5, 6.253, 8.035], [10.04, 9.968, 9.117], [7.814, 8.65, 8.77], [3.566, 3.883, 0.278], [1.594, 6.233, 9.121], [3.779, 8.127, 2.721], [8.255, 5.048, 1.08], [8.712, 0.313, 11.066], [1.278, 8.944, 1.812], [6.5, 9.54, 11.05], [7.635, 3.098, 8.439], [0.146, 10.077, 6.642], [9.171, 5.844, 6.955], [10.022, 5.997, 9.953], [4.249, 5.111, 7.747]], "Ti": [[0.342, 2.24, 8.519], [1.771, 3.587, 3.172], [8.16, 1.627, 9.641], [10.857, 3.148, 5.662], [5.721, 3.944, 8.282], [8.529, 4.051, 7.143], [0.218, 0.261, 5.292], [9.039, 6.599, 0.248], [8.878, 1.285, 3.836], [5.781, 10.837, 4.57], [8.999, 6.477, 5.169], [4.005, 9.243, 7.041], [1.278, 6.104, 4.628]]}}, "structure_relaxed_by_dft": {"cubic_cell_side_angstrom": 11.091, "positions_angstrom": {"La": [[5.826, 3.249, 4.212], [5.175, 0.089, 9.581], [4.111, 5.635, 1.986], [8.617, 9.533, 6.702], [10.25, 9.035, 2.745], [10.351, 1.868, 1.046]], "Nb": [[6.906, 3.593, 0.337], [3.465, 1.634, 6.587], [5.221, 8.897, 1.501], [2.583, 9.299, 3.599], [9.389, 4.796, 2.699], [5.714, 6.236, 6.002], [2.075, 10.097, 0.609], [2.508, 2.402, 0.161], [8.398, 9.741, 10.281], [2.72, 4.648, 6.795], [10.922, 5.996, 8.214], [2.702, 7.286, 9.983], [0.671, 9.704, 8.303], [6.265, 7.488, 9.296]], "O": [[6.425, 10.063, 5.939], [4.8, 2.417, 8.271], [10.463, 5.447, 4.415], [6.026, 4.477, 10.058], [4.521, 6.853, 9.969], [2.836, 5.992, 5.51], [1.861, 5.469, 3.012], [5.898, 7.267, 1.573], [10.802, 2.042, 4.244], [2.321, 6.529, 0.407], [8.69, 2.97, 10.906], [3.555, 3.528, 3.144], [4.007, 0.034, 7.488], [0.997, 2.815, 10.192], [3.909, 3.457, 5.878], [9.86, 6.656, 2.003], [2.077, 0.934, 5.678], [3.751, 9.775, 5.002], [10.869, 7.74, 7.777], [0.877, 10.438, 3.904], [8.017, 5.396, 3.968], [1.295, 7.886, 4.246], [11.004, 3.98, 2.224], [1.688, 2.187, 1.813], [9.933, 1.52, 9.1], [6.453, 1.86, 10.75], [9.393, 0.258, 2.573], [2.427, 8.819, 7.711], [5.127, 8.998, 8.501], [8.965, 3.24, 5.652], [3.819, 9.103, 0.064], [7.442, 6.872, 10.61], [7.228, 7.265, 5.72], [5.964, 3.877, 1.895], [7.034, 1.083, 4.115], [9.48, 8.142, 4.802], [1.282, 0.378, 8.622], [11.077, 1.818, 6.688], [1.494, 3.69, 4.978], [0.696, 5.223, 6.533], [5.892, 9.916, 2.925], [9.264, 8.59, 0.424], [2.127, 2.937, 7.639], [5.281, 5.597, 4.335], [9.401, 0.137, 5.23], [10.271, 3.875, 7.867], [0.69, 0.141, 0.349], [3.132, 10.561, 2.248], [6.552, 4.32, 6.47], [1.513, 8.904, 10.096], [4.732, 1.252, 5.153], [3.313, 0.73, 10.895], [7.475, 0.088, 8.834], [8.62, 2.957, 2.775], [4.586, 7.634, 6.311], [6.521, 6.229, 8.041], [10.032, 9.842, 9.083], [7.767, 8.631, 8.722], [3.552, 3.835, 0.265], [1.752, 6.03, 8.736], [3.733, 8.049, 2.697], [8.313, 5.039, 1.046], [8.714, 0.297, 11.04], [1.277, 8.899, 1.784], [6.506, 9.491, 11.025], [7.553, 3.039, 8.398], [0.119, 10.119, 6.589], [9.143, 5.866, 6.943], [10.151, 6.034, 9.964], [4.303, 5.16, 7.709]], "Ti": [[0.439, 2.046, 8.542], [1.796, 3.572, 3.171], [8.176, 1.616, 9.605], [10.896, 3.393, 5.828], [5.698, 3.93, 8.282], [8.474, 4.058, 7.153], [0.235, 0.442, 5.218], [9.094, 6.618, 0.279], [8.873, 1.341, 3.869], [5.74, 10.863, 4.57], [8.89, 6.492, 5.155], [4.022, 9.245, 7.01], [1.227, 6.125, 4.581]]}}, "run_times": ["melt and quench on the learned potential PET-MAD-S 1.6 (with VASP's single points, to correct its pressure), 6 runs (97 to 104 atoms): 6,178 to 9,498 s each on 4 vCPUs (AMD EPYC).", "r²SCAN+rVV10 relaxation in VASP, 6 runs (97 to 104 atoms): 506 to 2,492 s each on 16 vCPUs (AMD EPYC, Intel Xeon).", "r²SCAN response to a field in VASP, 4 runs (97 to 103 atoms): 3,364 to 4,449 s each on 16 vCPUs (AMD EPYC, Intel Xeon).", "r²SCAN response to a field in VASP (again, by damped steps, as the Born charges had missed their sum rule) (103 atoms): 4,539 s on 16 vCPUs (AMD EPYC).", "r²SCAN+rVV10 force constants in VASP, 4 runs (97 to 103 atoms): 1,006 to 1,416 s each on 16 vCPUs (AMD EPYC).", "r²SCAN+rVV10 elastic constants in VASP, 5 runs (97 to 103 atoms): 1,824 to 2,869 s each on 16 vCPUs (AMD EPYC, Intel Xeon).", "HSE06 levels in VASP, 4 runs (97 to 103 atoms): 275 to 580 s each on 16 vCPUs (AMD EPYC, Intel Xeon).", "r²SCAN optical spectrum in VASP, 4 runs (97 to 103 atoms): 983 to 1,464 s each on 16 vCPUs (AMD EPYC).", "r²SCAN+rVV10 elastic constants in VASP, with no result: 4,559 s on 16 vCPUs (AMD EPYC)."]}